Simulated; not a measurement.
{"formula": "Ca2Zn3Sn6", "space_group": "Cmcm", "property": "plasma frequency and Fermi velocity", "method": {"name": "r²SCAN", "program": "The DFT code and BoltzTraP2 26.3.1", "known_error": "In our tests on 28 metals, its plasma frequencies missed the measured ones by 13% in the median and were mostly too high, most of all in the magnets Fe and FeSn, at 1.7 and 2.6 times the measured."}, "notes": ["The sums over the Fermi surface are at 300 K, without spin–orbit coupling. The plasma frequency is Drude's, unscreened. All electrons are taken to have one mean free path λ, which isn't calculated. Correlations that make electrons heavier are left out.", "The remaining notes are on the crystal's structure and ground state.", "r²SCAN puts grey tin, the reference for Sn, about 0.1 eV per atom too far below white tin, the metal (against the real difference in Mehl et al., arXiv:2010.07168). So a metal's formation energy can be about 0.1 eV too high for each Sn atom, as our fit to measured intermetallics also finds, with a wide scatter. That changes its energy above the hull only where elemental Sn is a competing phase."], "caution": "Some of these results are doubtful; see the notes after them.", "values": {"plasma_frequency_eV": 3.25, "rms_fermi_velocity_1e5_m_per_s": 6.5, "resistivity_times_mean_free_path_1e-16_ohm_m2": 33.0, "lowest_plasma_frequency_eV": 2.46, "highest_plasma_frequency_eV": 3.63, "resistivity_times_mean_free_path_along_best_axis_1e-16_ohm_m2": 27.3, "resistivity_times_mean_free_path_along_worst_axis_1e-16_ohm_m2": 50.8}, "structure": {"cell": {"a": 6.361, "b": 26.757, "c": 6.358}, "sites": [["Ca", "4c", 0, 0.0955, 0.25], ["Ca", "4c", 0, 0.4028, 0.25], ["Zn", "4c", 0, 0.8511, 0.25], ["Zn", "8e", 0.2817, 0, 0], ["Sn", "4c", 0, 0.5683, 0.25], ["Sn", "4c", 0, 0.9488, 0.25], ["Sn", "16h", 0.2294, 0.3037, 0.5209]], "relaxed_in": "r²SCAN", "starting_structure": "a calculated one from the Materials Project"}, "ground_state": {"method": "r²SCAN", "program": "dft", "energy_above_hull_meV_per_atom": 35, "magnetic_order": "none"}, "notes_on_the_results": {"notes": ["The plasma frequency is 3.63 eV along c, 3.53 along a and 2.46 along b, with a root mean square of 3.25. On their own k-mesh, these sums have 0.23 states per eV and atom at the Fermi level.", "The resistivity times λ is 27.3 × 10⁻¹⁶ Ω m² along c, 28.8 along a and 50.8 along b, with a harmonic mean of 33.0.", "A check of the slopes at some points suggests that the interpolation makes the plasma frequency about 4% too low."]}, "run_times": {"this_property": ["r²SCAN single point with band energies, 21 runs (22 atoms, 100 k-points): from 28 s (bands at 37 k-points) to 5.7 min (bands at 1,420 k-points) on 16 vCPUs (AMD EPYC), summing to 56 min.", "BoltzTraP2, band interpolation and Boltzmann transport, 5 runs (22 atoms): from 2 s (9 bands, 37 irreducible k-points) to 11 s (9 bands, 1,243 irreducible k-points) on 4 vCPUs (Intel Xeon), summing to 26 s.", "BoltzTraP2, band interpolation and Boltzmann transport, 2 runs (22 atoms, 9 bands): 41 s (3,553 irreducible k-points) and 7.8 min (9,936 irreducible k-points) on 32 vCPUs.", "Together these used 19 vCPU-hours."]}}